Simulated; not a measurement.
{"material": "amorphous Al₂Ba₂O₅ on 4H-SiC", "family": "amorphous insulators on GaN and silicon carbide", "design": {"channel": "4H-SiC", "host": "Al", "guest": "Ba", "share": 0.5, "nitrogen": 0}, "what": "one cell of amorphous Al₂Ba₂O₅", "formula": "Al24Ba24O60", "method": "Quenched from the melt with the learned potential PET-MAD, which also gave the vibrations, and relaxed with its cell in r²SCAN (our DFT code). The gap with vibrations is from one snapshot, so its difference from the gap at rest is noisy. A gap is at Γ. It passes over one filled level for every 20 anions, and up to as many empty ones that are spread over fewer than ten atoms. Our DFT code is version 0.2.0, and VASP is version 6.6.1, in our patched build r10. PET-MAD gives forces in two ways, as the gradient of its energy and by a quicker direct prediction, which needn't agree with it. This cell was quenched with the gradient, and the glasses in the method's own check against measurements with the direct forces. The optical permittivity is from r²SCAN in VASP.", "check_against_measurements": {"summary": "Barriers for holes were compared with 18 photoemission values from three groups, mostly of simple oxides on GaN. A change of insulator within one group's values was 0.63 eV off, against 1.03 eV for predicting no change, but among the metal oxides alone it was hardly better than predicting no change. Barriers for electrons failed the same check (1.6 eV off, no better than no change), and oxynitrides, the interface's own dipole and the other properties are unchecked.", "properties": {"barrier for holes": {"bar": "missed, with an error in a change of 0.63 eV, where 0.5 was allowed and predicting no change gives 1.03", "least_change_taken_as_resolved": "0.65 eV"}}, "failed": {"barrier for electrons": "an error in a change of 1.63 eV, against a bar of 0.50 and 1.60 for predicting no change"}}, "known_limit": "Against 12 measured cases on GaN and SiC, ten of this method's conduction edges were within about 0.8 eV, as often high as low. MgO's was about 3 eV too low, and that of an oxide of Al and Ti 1.5 eV too high. So a change in the barrier for electrons between insulators was no better than predicting none.", "caveats": ["By our own rule, a cell is partly crystallised if its cations' strongest Bragg peak is over half a perfect crystal's. Glassy ones have 0.15 to 0.4 of it, and some lie between.", "The hybrid's gaps of these glasses can miss those of real films by about 2 eV either way. Silica's is 9.9 eV against a measured 8.9 (Afanas'ev and Stesmans, 2000), and MgO's barriers on GaN are 2.3 eV for holes and 0.1 for electrons, against a measured 1.2 and 2.8 (Supardan and colleagues, 2019)."], "quench_ps": 13.8, "partly_crystallised": false, "density_g_cm3": 4.091, "optical_permittivity_zz": 2.859, "gap_ev": {"r2scan": 3.093, "hse06": 3.989, "dielectric_dependent_pbe0": 5.554, "dielectric_dependent_pbe0_with_vibrations": 5.415}, "cations": {"Al": {"anions_around": 4.0, "median_bond_angstrom": 1.766}, "Ba": {"anions_around": 5.583, "median_bond_angstrom": 2.706}}, "largest_force_left_ev_angstrom": 0.024, "structure_from_learned_potential": {"lattice_angstrom": [[12.694, 0.0, 0.0], [0.0, 12.694, 0.0], [0.0, 0.0, 12.694]], "sites_fractional": [["Ba", 0.8438, 0.9018, 0.3751], ["Al", 0.6789, 0.8349, 0.1577], ["Ba", 0.2224, 0.6283, 0.2881], ["O", 0.6071, 0.884, 0.0516], ["Al", 0.8975, 0.7135, 0.1695], ["O", 0.2697, 0.4572, 0.1999], ["Al", 0.7707, 0.3966, 0.9246], ["Ba", 0.2482, 0.9562, 0.8249], ["O", 0.7057, 0.1288, 0.7586], ["O", 0.68, 0.3662, 0.0202], ["O", 0.6064, 0.7252, 0.8192], ["Ba", 0.7216, 0.7484, 0.6374], ["O", 0.7621, 0.0772, 0.9849], ["O", 0.2393, 0.2565, 0.4724], ["O", 0.7978, 0.7836, 0.103], ["O", 0.8483, 0.3193, 0.4165], ["Ba", 0.2778, 0.5175, 0.7293], ["Ba", 0.6025, 0.0737, 0.1251], ["Al", 0.3281, 0.9194, 0.1576], ["Ba", 0.3317, 0.1621, 0.026], ["Al", 0.3295, 0.3469, 0.5265], ["Al", 0.9483, 0.4571, 0.0815], ["O", 0.1682, 0.2441, 0.1949], ["O", 0.0371, 0.8777, 0.8434], ["Ba", 0.2838, 0.1427, 0.32], ["O", 0.1832, 0.893, 0.6399], ["O", 0.6095, 0.9071, 0.6229], ["Al", 0.7156, 0.1654, 0.8957], ["Al", 0.124, 0.482, 0.5191], ["O", 0.5181, 0.3808, 0.8625], ["O", 0.1007, 0.5509, 0.6368], ["O", 0.5801, 0.1815, 0.9307], ["O", 0.444, 0.9257, 0.783], ["O", 0.2141, 0.0007, 0.4448], ["O", 0.3986, 0.0337, 0.1947], ["Ba", 0.4828, 0.1807, 0.7355], ["O", 0.9366, 0.5921, 0.1187], ["Al", 0.2261, 0.2486, 0.7484], ["O", 0.6803, 0.5495, 0.385], ["Al", 0.4792, 0.6948, 0.2132], ["Ba", 0.3876, 0.4995, 0.9841], ["O", 0.8591, 0.277, 0.6363], ["O", 0.25, 0.7996, 0.4447], ["Ba", 0.6478, 0.9369, 0.8378], ["O", 0.1465, 0.3451, 0.8137], ["Ba", 0.0836, 0.6965, 0.9589], ["Al", 0.1231, 0.2328, 0.5385], ["O", 0.254, 0.3417, 0.0093], ["O", 0.3974, 0.6395, 0.8371], ["O", 0.5437, 0.5385, 0.6932], ["O", 0.8897, 0.4544, 0.9567], ["Al", 0.7034, 0.6787, 0.3419], ["Ba", 0.8993, 0.4989, 0.3346], ["O", 0.0802, 0.5586, 0.4143], ["O", 0.0086, 0.1684, 0.4866], ["O", 0.9114, 0.3773, 0.1842], ["O", 0.0478, 0.8596, 0.3557], ["O", 0.6159, 0.7327, 0.2394], ["O", 0.4284, 0.6243, 0.3197], ["O", 0.48, 0.6156, 0.1031], ["Ba", 0.4541, 0.5854, 0.5047], ["Al", 0.9343, 0.8047, 0.7816], ["Ba", 0.6622, 0.3729, 0.4807], ["O", 0.4519, 0.3616, 0.4629], ["Al", 0.9279, 0.2803, 0.5178], ["Al", 0.2714, 0.9099, 0.538], ["Al", 0.5042, 0.6607, 0.7543], ["O", 0.1413, 0.1793, 0.6632], ["O", 0.0143, 0.7888, 0.1454], ["O", 0.4024, 0.9368, 0.5574], ["O", 0.7219, 0.4808, 0.8242], ["O", 0.2974, 0.9238, 0.0232], ["O", 0.1831, 0.5365, 0.9051], ["Al", 0.7545, 0.2533, 0.7191], ["Ba", 0.9646, 0.466, 0.7547], ["Al", 0.1921, 0.3647, 0.1349], ["Ba", 0.0732, 0.7294, 0.5551], ["O", 0.6931, 0.7742, 0.4407], ["O", 0.3997, 0.8072, 0.1971], ["O", 0.6929, 0.9382, 0.2518], ["Ba", 0.9043, 0.9494, 0.0041], ["O", 0.2649, 0.4717, 0.5165], ["O", 0.9477, 0.6683, 0.8127], ["O", 0.6437, 0.3301, 0.6815], ["O", 0.8162, 0.8394, 0.8443], ["O", 0.3241, 0.3146, 0.6656], ["Al", 0.6033, 0.4372, 0.7663], ["Al", 0.1814, 0.8918, 0.3686], ["Al", 0.4791, 0.8773, 0.6579], ["Ba", 0.9746, 0.2069, 0.2532], ["O", 0.7915, 0.2775, 0.8546], ["O", 0.081, 0.4183, 0.0574], ["O", 0.4677, 0.7368, 0.6417], ["O", 0.0504, 0.359, 0.5365], ["O", 0.921, 0.8306, 0.6429], ["O", 0.8373, 0.7008, 0.2955], ["Al", 0.1563, 0.4064, 0.937], ["Al", 0.5613, 0.3128, 0.9791], ["O", 0.2976, 0.1591, 0.8257], ["O", 0.4725, 0.3049, 0.083], ["Al", 0.0547, 0.8979, 0.2183], ["Ba", 0.4492, 0.7882, 0.9704], ["Ba", 0.7617, 0.6592, 0.9311], ["Ba", 0.5371, 0.8906, 0.4024], ["Ba", 0.022, 0.0131, 0.6454], ["Ba", 0.4665, 0.4326, 0.2428], ["O", 0.1997, 0.9123, 0.2305], ["O", 0.9775, 0.0063, 0.1968]]}, "structure_after_r2scan": {"lattice_angstrom": [[12.261, 0.058, 0.502], [0.058, 12.495, 0.217], [0.502, 0.217, 13.014]], "sites_fractional": [["Ba", 0.8246, 0.9092, 0.3738], ["Al", 0.6846, 0.8332, 0.1527], ["Ba", 0.2311, 0.6391, 0.2865], ["O", 0.6169, 0.8761, 0.0461], ["Al", 0.9057, 0.7137, 0.1747], ["O", 0.2156, 0.4968, 0.1609], ["Al", 0.7463, 0.4087, 0.9242], ["Ba", 0.2421, 0.9472, 0.807], ["O", 0.7719, 0.1296, 0.7624], ["O", 0.649, 0.3591, 0.0167], ["O", 0.5989, 0.7315, 0.8061], ["Ba", 0.7203, 0.7452, 0.6284], ["O", 0.7929, 0.1042, 0.9996], ["O", 0.2673, 0.243, 0.4842], ["O", 0.812, 0.7821, 0.1026], ["O", 0.8778, 0.3118, 0.4053], ["Ba", 0.2796, 0.5097, 0.7363], ["Ba", 0.5968, 0.0725, 0.1122], ["Al", 0.3344, 0.9128, 0.1601], ["Ba", 0.2902, 0.1466, 0.0302], ["Al", 0.344, 0.3382, 0.5425], ["Al", 0.9133, 0.4594, 0.0861], ["O", 0.1544, 0.259, 0.2069], ["O", 0.0421, 0.8691, 0.8453], ["Ba", 0.3098, 0.1771, 0.3074], ["O", 0.1783, 0.9111, 0.6283], ["O", 0.6296, 0.9183, 0.6237], ["Al", 0.7474, 0.1697, 0.8954], ["Al", 0.1381, 0.4813, 0.5252], ["O", 0.4923, 0.3682, 0.8676], ["O", 0.1064, 0.5499, 0.6394], ["O", 0.6006, 0.1698, 0.9109], ["O", 0.4478, 0.9417, 0.7671], ["O", 0.2264, 0.0244, 0.4303], ["O", 0.4086, 0.0109, 0.2175], ["Ba", 0.4746, 0.1727, 0.7336], ["O", 0.9422, 0.588, 0.1289], ["Al", 0.2126, 0.2345, 0.7579], ["O", 0.6908, 0.5378, 0.3736], ["Al", 0.4913, 0.6779, 0.1975], ["Ba", 0.3769, 0.5005, 0.0018], ["O", 0.8576, 0.3091, 0.6211], ["O", 0.2668, 0.8231, 0.4372], ["Ba", 0.6537, 0.9524, 0.8184], ["O", 0.1179, 0.3165, 0.8279], ["Ba", 0.0803, 0.6858, 0.9647], ["Al", 0.1393, 0.2154, 0.5451], ["O", 0.2371, 0.3439, 0.0088], ["O", 0.3794, 0.649, 0.8455], ["O", 0.5217, 0.5365, 0.6999], ["O", 0.8498, 0.4783, 0.9726], ["Al", 0.7024, 0.6749, 0.3405], ["Ba", 0.9241, 0.5028, 0.3346], ["O", 0.0926, 0.5624, 0.4255], ["O", 0.0165, 0.1588, 0.5067], ["O", 0.8372, 0.3933, 0.1864], ["O", 0.0476, 0.8696, 0.3674], ["O", 0.6247, 0.7213, 0.2316], ["O", 0.4395, 0.6052, 0.3055], ["O", 0.5232, 0.607, 0.0863], ["Ba", 0.4724, 0.5787, 0.4912], ["Al", 0.9327, 0.8015, 0.7924], ["Ba", 0.6812, 0.363, 0.4958], ["O", 0.4809, 0.3481, 0.4985], ["Al", 0.9472, 0.2829, 0.5132], ["Al", 0.2765, 0.9354, 0.5285], ["Al", 0.4912, 0.6673, 0.7524], ["O", 0.143, 0.163, 0.6708], ["O", 0.0289, 0.7856, 0.1583], ["O", 0.4133, 0.9515, 0.5486], ["O", 0.6934, 0.4913, 0.8297], ["O", 0.3117, 0.9348, 0.0303], ["O", 0.1413, 0.5173, 0.8934], ["Al", 0.769, 0.2666, 0.7222], ["Ba", 0.9635, 0.4754, 0.768], ["Al", 0.1659, 0.375, 0.1298], ["Ba", 0.0845, 0.7399, 0.5588], ["O", 0.6622, 0.7596, 0.4384], ["O", 0.3976, 0.7855, 0.1813], ["O", 0.6858, 0.9347, 0.2436], ["Ba", 0.9139, 0.9483, 0.0083], ["O", 0.283, 0.4668, 0.5235], ["O", 0.9381, 0.6657, 0.8297], ["O", 0.6415, 0.3253, 0.6974], ["O", 0.8169, 0.8541, 0.8604], ["O", 0.3169, 0.3076, 0.6788], ["Al", 0.5837, 0.4343, 0.772], ["Al", 0.1848, 0.9125, 0.3683], ["Al", 0.489, 0.8885, 0.6454], ["Ba", 0.9507, 0.2116, 0.2308], ["O", 0.7994, 0.3, 0.8514], ["O", 0.0382, 0.3857, 0.0593], ["O", 0.4692, 0.7455, 0.6388], ["O", 0.0729, 0.3517, 0.5339], ["O", 0.9193, 0.8248, 0.6575], ["O", 0.842, 0.7055, 0.3011], ["Al", 0.1283, 0.3866, 0.939], ["Al", 0.5418, 0.2867, 0.9695], ["O", 0.2862, 0.1473, 0.835], ["O", 0.4573, 0.248, 0.0771], ["Al", 0.0543, 0.8971, 0.2292], ["Ba", 0.4533, 0.7962, 0.963], ["Ba", 0.7374, 0.6741, 0.9382], ["Ba", 0.4973, 0.8769, 0.3686], ["Ba", 0.9858, 0.024, 0.668], ["Ba", 0.6299, 0.4513, 0.1923], ["O", 0.2009, 0.9157, 0.2307], ["O", 0.9661, 0.0022, 0.2073]]}, "run_times": ["r²SCAN and HSE06 on the channel's crystal in our DFT code (8 atoms): 8 s on 16 vCPUs (Intel Xeon).", "melt and quench of the insulator on the channel with PET-MAD, 10 runs (279 atoms): 1,095 to 4,038 s each on 16 vCPUs (AMD EPYC, Intel Xeon).", "r²SCAN relaxation of the stack in our DFT code, 10 runs (375 atoms): 244 to 581 s each on 16 vCPUs (AMD EPYC, Intel Xeon).", "melt, quench and vibrations of the glass with PET-MAD, on its energy's gradient, 6 runs (108 atoms): 2,000 to 3,455 s each on 4 vCPUs (AMD EPYC, Intel Xeon).", "r²SCAN relaxation of the glass in our DFT code, 6 runs (108 atoms): 243 to 555 s each on 16 vCPUs (AMD EPYC, Intel Xeon).", "levels of the glass in our DFT code, once with HSE06 and twice with dielectric-dependent PBE0, 6 runs (108 atoms): 201 to 757 s each on 16 vCPUs (AMD EPYC, Intel Xeon)."]}